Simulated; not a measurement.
{"formula": "Sr2Pd4Ge3Si", "space_group": "P-4m2", "property": "electric field gradients and quadrupole couplings", "method": {"name": "r²SCAN", "program": "dft", "known_error": "In our tests on 74 crystals, 83 quadrupole couplings of various elements lay typically 10% from the measured ones, and within 25% four times in five, though small ones can be far off."}, "caution": "Some of these results are doubtful; see the notes after them.", "values": {"sites": null}, "structure": {"cell": {"a": 4.358, "c": 10.258}, "sites": [["Sr", "2g", 0, 0.5, 0.2544], ["Pd", "1a", 0, 0, 0], ["Pd", "1b", 0.5, 0.5, 0], ["Pd", "2g", 0, 0.5, 0.6205], ["Ge", "1c", 0.5, 0.5, 0.5], ["Ge", "2g", 0, 0.5, 0.8743], ["Si", "1d", 0, 0, 0.5]], "relaxed_in": "r²SCAN", "starting_structure": "a calculated one from the Alexandria database"}, "ground_state": {"method": "r²SCAN", "program": "dft", "energy_above_hull_meV_per_atom": 33, "magnetic_order": "none"}, "notes_on_the_results": {"notes": ["The gradients are for atoms at rest. Vzz is the tensor's principal value of largest size, in 10²¹ V/m², and η its asymmetry. C_Q is the size of eQVzz/h, for ⁷³Ge, which has spin 9/2 and Q = −196 mb (Stone, IAEA, INDC(NDS)-0833, 2021). A site's number counts its element's sites in the structure's order. None is given as a value, since a gradient at Ge didn't settle.", "At Ge1, Vzz = −10.4 along c and η = 0, so ⁷³Ge has C_Q = 49.1 MHz and its highest NQR line at 8.18 MHz.", "The gradient at Ge2 didn't settle, since its Vzz of about +0.70 changes by 0.25 on a coarser mesh of k-points.", "By Löwdin's projections, Ge1's p orbital along the axis of Vzz holds 1.09 electrons, and the two across it 0.86 each on average. These counts move charge from anions to cations, so they compare only between sites with like neighbours, and to about 0.03 electron. In our tests such counts followed large changes of a gradient, but not always those of about 10%.", "Vzz at other sites: Sr +0.72, Pd1 +3.83, Pd2 +3.87, Pd3 −0.79, Si −3.91. Vzz at Pd3 is unsure, since it changes much with the k-points.", "At another element's site that isn't called unsure, a coarser mesh of k-points may change the gradient by up to a quarter, or by 0.04 × 10²¹ V/m² where it is small."]}, "run_times": {"this_property": ["r²SCAN single point with electric field gradients (10 atoms, 2,028 k-points): 32 s on 16 vCPUs (AMD EPYC).", "r²SCAN single point with electric field gradients (10 atoms, 968 k-points): 50 s on 4 vCPUs (AMD EPYC).", "r²SCAN single point (10 atoms, 432 k-points): 39 s on 4 vCPUs (AMD EPYC).", "Together these used 14 vCPU-minutes."]}}